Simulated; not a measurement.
{"formula": "NiSbTe3", "space_group": "C2/m", "property": "band gap", "method": {"name": "HSE06, without phonons or spin–orbit coupling", "program": "dft", "known_error": "In our tests HSE06 closed several narrow gaps, of up to 0.3 eV, and an optical one of 0.75 eV. A zero can also be false where the real crystal has a lower symmetry."}, "notes": ["The calculation keeps the crystal's symmetry, so it could miss a gap that needs orbitals or charges to order, or atoms to pair."], "values": {"band_gap_eV": 0.0, "band_gap_with_spin_orbit_eV": null}, "structure": {"cell": {"a": 11.977, "b": 3.931, "c": 11.576, "beta": 101.46}, "sites": [["Ni", "4i", 0.2206, 0, 0.1372], ["Sb", "4i", 0.0148, 0, 0.6334], ["Te", "4i", 0.1559, 0, 0.9104], ["Te", "4i", 0.3093, 0, 0.3599], ["Te", "4i", 0.4108, 0, 0.8308]], "relaxed_in": "r²SCAN+rVV10", "starting_structure": "a calculated one from the Alexandria database"}, "ground_state": {"method": "r²SCAN+rVV10", "program": "dft", "energy_above_hull_meV_per_atom": 100, "band_gap_eV": 0.0, "band_gap_with_spin_orbit_eV": 0.0, "magnetic_order": "none"}, "notes_on_the_results": {"notes": ["HSE06 with spin–orbit coupling wasn't run, since so plain a metal would have no gap with it either."]}, "run_times": {"this_property": ["HSE06 single point with band energies (10 atoms, 80 k-points, bands at 10 k-points): 75 s on 16 vCPUs (Intel Xeon).", "HSE06 single point (10 atoms, 80 k-points): 47 s on 16 vCPUs (Intel Xeon).", "Together these used 33 vCPU-minutes."]}}